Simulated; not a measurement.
{"formula": "La2Au4Zn3Sn", "space_group": "P-4m2", "property": "optical response and colour of a metal", "method": {"name": "r²SCAN", "program": "dft", "known_error": "In our tests on 21 metals, its reflectance near 633 nm missed the measured one by 4 percentage points in the median, but by 19 to 28 in copper, TiN and AuAl₂, and in an earlier test by 38 in VN."}, "notes": ["The spectrum is that of independent particles, without local fields or spin–orbit coupling. The free electrons' damping isn't calculated, but taken as 0.1 eV. The transitions between bands are smeared by 0.1 eV, and their lifetimes, which would smooth peaks and dips, are left out.", "A reflectance is a flat surface's at normal incidence, and the colour is that of its mirror reflection in daylight. They and ε are means over polarisations. The film is free-standing and has that mean ε, and the sunlight is AM1.5G. The sphere is far smaller than the wavelength, and a value for a range is a mean over photon energy. The dip is the lowest clear local minimum from 390 to 750 nm, and its place is only rough.", "r²SCAN puts the filled d bands of Au too high, so any transitions from them begin too low, in a true metal by some tenths of an eV. r²SCAN misplaces the f levels of La, so the transitions from or to them are unreliable.", "The lowest plasmon is taken as the first energy at which ε₁ rises through zero with an ε₂ under 2, or under 5 if that zero is sharp. The strongest peak of energy loss can lie far higher. Over 8 eV ε₁ often grazes zero, so the plasmon can be many eV wide, and another zero could have counted. Its energy hasn't been tested against measurement."], "values": {"unscreened_plasma_energy_of_free_electrons_eV": 4.02, "least_unscreened_plasma_energy_over_polarisations_eV": 2.53, "polarisation_of_plasmon_and_onset": "across c", "lowest_plasmon_eV": 11.34, "interband_onset_eV": null, "reflectance_percent": {"450 nm": 48, "550 nm": 62, "633 nm": 67, "650 nm": 67}, "permittivity_at_633_nm": {"ε1": -12, "ε2": 18}, "dip_in_reflectance": {"wavelength_nm": 740, "reflectance_percent": 62}, "interband_ε2": {"0.5 eV": 108, "0.75 eV": 62, "1 eV": 37, "1.25 eV": 26, "1.5 eV": 20, "2 eV": 16, "3 eV": 9.2, "5 eV": 7.6}, "plasmonic_quality_−ε1/ε2_at_633_nm": 0.7, "colour_CIELAB": {"L*": 83, "a*": 1, "b*": 13, "C*": 13}, "sunlight_absorbed_by_an_opaque_piece_percent": 35, "daylight_through_a_10_nm_film_percent": 33, "width_of_hyperbolic_range_eV": 0.0, "absorption_of_a_small_sphere_in_water_um2_per_um3": {"400 to 700 nm": 23, "700 to 1350 nm": 5.0}, "mean_interband_ε2_from_800_to_2500_nm": 45}, "structure": {"cell": {"a": 4.488, "c": 10.679}, "sites": [["La", "2g", 0, 0.5, 0.2419], ["Au", "1a", 0, 0, 0], ["Au", "1b", 0.5, 0.5, 0], ["Au", "2g", 0, 0.5, 0.6437], ["Zn", "1c", 0.5, 0.5, 0.5], ["Zn", "2g", 0, 0.5, 0.8784], ["Sn", "1d", 0, 0, 0.5]], "relaxed_in": "r²SCAN", "starting_structure": "a calculated one from the Alexandria database"}, "ground_state": {"method": "r²SCAN", "program": "dft", "energy_above_hull_meV_per_atom": 40, "magnetic_order": "none"}, "notes_on_the_results": {"notes": ["The free electrons' plasma energy is 4.02 eV (4.6 across c and 2.5 along c). The plasmon is given for light polarised across c, where the crystal conducts best. That polarisation's ε₁ first rises through zero at 3.66 eV, but with an ε₂ of 7.3 that is too damped to count as a plasmon. The lowest zero that is sharp, or has little loss, is the plasmon at 11.34 eV.", "For light polarised across c, the ε₂ of the transitions between bands is already over 1 at 0.3 eV, the lowest energy that is looked at, so no onset is given. A clear window, in which it stays under 1 just above the plasmon, is looked for only where the plasmon lies under 5 eV.", "At 633 nm, depending on the polarisation, it reflects 70% across c and 61% along c, a contrast of 9 points.", "The absorption of a small sphere of it in water has no strong, clear peak between 0.5 and 5 eV, but rises to 69 μm² per μm³ by 5 eV. The sphere's plasmon needs ε₁ near −3.5 and a small ε₂.", "From 3.82 eV to 4.88 eV, ε₁ is negative for one polarisation and positive for another, and that is the widest of several such stretches. But to count as hyperbolic it has to be larger in size than ε₂ in both, and no such range is 0.05 eV wide. Within that stretch it comes nearest at 4.52 eV, where ε is −2.0 + 7.8i across c and 1.8 + 8.3i along c."]}, "run_times": {"this_property": ["r²SCAN single point with independent-particle optics (10 atoms, 294 k-points, 147-point k-mesh for the optics, 164 bands, k·p interpolation between the k-points): 1.8 min on 4 vCPUs (AMD EPYC)."]}}